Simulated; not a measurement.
{"formula": "LaY3O6", "space_group": "Ia-3", "property": "vacancy", "of": {"defect": "La vacancy", "charge": 0}, "method": {"name": "r²SCAN supercell, relaxed in a fixed cell", "program": "dft", "known_error": "In 25 pure metals the vacancy's energy was 0.3 eV from the measured one on average and up to 1.1 eV off, and five vacancies other than O's in compounds with a gap were 0.2 to 1.1 eV too low; no alloy or metallic compound was checked, and of magnetic compounds only two oxides, whose O vacancies were 0.3 and 0.9 eV too high."}, "notes": ["It is in a supercell of 80 atoms that repeats every 10.8 Å.", "In the compound the chemical potential of La is at most its element's, and wherever it is lower, the vacancy costs less by as much.", "Only the neutral defect was calculated, though in a crystal with a gap a charged one may cost less.", "The remaining notes are on the crystal's structure and ground state.", "The gap in r²SCAN is typically 20 to 30% too narrow, by our tests."], "caution": "Some of these results are doubtful; see the notes after them.", "structure": {"cell": {"a": 10.801}, "sites": [["La", "8a", 0, 0, 0], ["Y", "24d", 0.2787, 0, 0.25], ["O", "48e", 0.1046, 0.1466, 0.6312]], "relaxed_in": "r²SCAN", "starting_structure": "an ordered model of a disordered alloy, made by putting other elements into a structure from the Materials Project or the Crystallography Open Database and relaxing it with the learned potential PET-OMat"}, "values": {"formation_energy_with_its_atom_put_in_its_element_eV": 13.72, "the_same_with_no_atom_moved_eV": 14.61, "element_as": "double hcp La (space group P6_3/mmc)", "change_of_net_moment_muB": 1.0}, "ground_state": {"method": "r²SCAN", "program": "dft", "energy_above_hull_meV_per_atom": 26, "magnetic_order": "none"}, "notes_on_the_results": {"notes": ["Relaxing moves the nearest atoms: 6 O by between 0.51 Å inwards and 0.29 Å outwards. That counts only the distance from the site, and the whole move is up to 1.68 Å. The distances that shorten by 0.4 Å or more, to under 3.6 Å, are 1 O–O from 3.72 to 1.33 Å, 2 O–Y from 4.58 to 3.24 Å, 1 O–Y from 4.13 to 3.44 Å, 1 O–Y from 4.33 to 3.59 Å, 1 O–O from 3.53 to 2.70 Å and 1 O–O from 4.08 to 3.28 Å.", "The crystal's gap in r²SCAN is 4.53 eV, and the vacancy leaves 1.0 empty states in it, about 1.2 eV above the valence band, and 2.0 empty states in it, about 4.0 eV above the valence band. Its filled levels lie up to about 0.2 eV above the valence band.", "Many real oxides, nitrides and halides trap a hole on one or two anions beside a cation's vacancy, and a functional without exact exchange tends to spread it. So such a vacancy's empty levels may lie much deeper in the gap, and nothing here shows that it is a shallow acceptor.", "A learned potential (PET-OMat) gave DFT its first guess. It also pushed the atoms around this vacancy to look for other minima, and found two low ones. One of those led DFT to the form that counts. Such a search can miss a still lower one. Two further starting structures for DFT had a new bond between two of the vacancy's anions. Those gave no clearly lower form. Also relaxed: the same site from another pushed guess, 0.07 eV higher (its largest move is O's 1.72 Å and its shortest new contact is O–O at 1.35 Å); the same site from a starting structure with bonded anions, 0.16 eV higher (its largest move is O's 1.50 Å and its shortest new contact is O–O at 1.35 Å); the same site from its first guess, 0.42 eV higher (its largest move is O's 0.15 Å)."]}, "run_times": {"this_property": ["The learned potential PET-OMat, relaxations of a supercell with a vacancy (79 atoms, 1 defect position): 37 s on 16 vCPUs (AMD EPYC).", "r²SCAN relaxation in a fixed cell, 11 runs (4 k-points): from 15 s (79 atoms, 4 steps) to 82 s (79 atoms, spin-polarised, 6 steps) on 16 vCPUs, summing to 8.8 min.", "r²SCAN single point, 15 runs (79 atoms, spin-polarised): from 17 s (4 k-points) to 3.1 min (3×3×3 k-mesh) on 16 vCPUs (AMD EPYC), summing to 13 min.", "r²SCAN single point, 2 runs (40 atoms): 14 s (2×2×2 k-mesh) and 26 s (54 k-points) on 4 vCPUs (AMD EPYC).", "Together these used 6.1 vCPU-hours.", "Its runs, timed or not, include those on the perfect crystal, but not any shared ones behind its element's energy."]}}